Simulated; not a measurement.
{"material": "amorphous SiO₂/largely crystalline HfO₂ with an oxide layer of 50% Ge and 50% Lu, at 10.9×10¹⁴ cations/cm²", "family": "thinner and thicker dipole layers between amorphous silica and largely crystalline hafnia", "design": {"dopant": "Ge", "codopant": "Lu", "share": 50, "cations": 12}, "added_cations_1e14_per_cm2": {"Ge": 5.44, "Lu": 5.44}, "method": "Learned potentials made this structure. NEP89 quenched the two films, and PET-MAD relaxed them, and then, with every mass set to 25 u, melted the middle of the stack at 5000 K, held it at 3200 K for 4.5 ps, cooled it to 1400 K in 9 ps and then to 100 K, and relaxed it. r²SCAN at 500 eV (PAW, Γ point, dipole correction) then relaxed it for up to 12 steps, towards 0.12 eV/Å. Atoms tagged 0 stayed where the potentials put them, and those tagged 2 moved as one body. The undoped stacks' and crystalline oxides' values were calculated beforehand in the DFT code, with the same PAW files. A threshold shift is the vacuum step of a blank, which is the same stack with a layer of HfO₂, less this stack's. The blank's layer has as many cations as this one. What HSE06 adds to the blank is taken from a blank with eight. No cell was tested for whether bonds still join the silica to the hafnia.", "check_against_measurements": "At this dose the method failed its check. With La, Al and Y, mean shifts from the blank were 0.37 V off, where predicting no shift gives 0.29, though the three came out in the measured order. From the stack with no layer, which wasn't the check's zero, they were 0.20 V off. The measured values were interpolated or scaled from other doses, and the other elements and quantities are unchecked at this one. No measured shift was compared for Ge. No measured shift was compared for Lu.", "limits": "There is no silicon channel, gate metal or fixed charge, and the layer was put at the interface by hand. The potentials have no explicit long-range electrostatics. PET-MAD's energies favour large dipoles more than r²SCAN's do, so it probably exaggerates differences between layers. The slab's free faces can set its gap. The melt's height is fixed by an assumed volume for each oxide, which the added thickness mostly repeats.", "note": "This is one small glass. Its step scatters from glass to glass by 0.6 to 1.2 V, depending on the layer, so only the mean of many is a prediction. A state's shares are as the DFT code divides it among the atoms, and another division would give other shares.", "zero_of_the_shifts": "The blank only adds HfO₂ to HfO₂, which should shift nothing, yet its vacuum step lies 0.41 ± 0.05 V from that of the stack with no layer, for an unknown cause. So the zero of these shifts is unsure by about that much, and those from the blank were mostly more negative than the measured ones. This layer's mean shift is negative from the blank and positive from the stack with no layer, so the calculation doesn't show which way it moves a threshold.", "threshold_shift_of_all_cells_V": {"mean": -0.181, "standard_error": 0.082, "cells": 127, "mean_from_the_stack_with_no_layer": 0.219}, "r2SCAN": {"vacuum_step_hafnia_less_silica_eV": -0.962, "slab_gap_eV": 4.209, "highest_filled_state_shares": {"O": 0.88, "Si": 0.04, "Hf": 0.0, "Ge": 0.0, "Lu": 0.07}, "lowest_empty_state_shares": {"O": 0.6, "Si": 0.04, "Hf": 0.1, "Ge": 0.17, "Lu": 0.1}, "threshold_shift_V": 0.217, "largest_force_left_eV_per_angstrom": 0.111, "dopants": {"Ge": {"effective_coordination_number": 4.18, "oxygen_bond_angstrom": 1.784, "share_of_its_oxygens_on_Si": 0.18, "share_of_its_oxygens_on_Hf": 0.41}, "Lu": {"effective_coordination_number": 5.15, "oxygen_bond_angstrom": 2.225, "share_of_its_oxygens_on_Si": 0.41, "share_of_its_oxygens_on_Hf": 0.26}}, "Si_O_Si_bridges": 43, "oxygens_on_one_Si": 10, "O_O_bonds": 0}, "structure_from_the_learned_potentials": {"cell_angstrom": [10.5, 10.5, 30.0], "elements": "O O O Si O Si O Si O O O Si Si O Si O Si O O Si O O O Si Si O O O Si Si O Si O Si O Si O Si O Si O O Si O Si O O O O Si O O O O O O O O O O Si O Si O Si O O O O O Si O Hf Hf O Hf O O O O O O Hf O Hf Hf O Hf O Hf O O O O O Hf Hf Hf O O Hf O Hf O O O O Hf Hf O O O Hf O O O Hf O O Hf O O O Hf O O O O O O Hf O Hf O O O Hf O O Hf O O Hf O Ge O Lu O O Lu O O Lu O O O O Ge O O O Ge Lu O Ge O O Ge Lu O O Ge O O Lu O O", "tags": "111010011010001111101001000000111001010101100100101101010011110010001110222112122122121111221112111212121121212122121122212221212111212212121221111111111111111111111111111111111", "positions_angstrom": [[2.514, 5.953, 9.867], [2.977, 3.392, 12.792], [3.692, 10.451, 9.105], [3.048, 6.274, 8.343], [5.776, 5.949, 9.824], [3.704, 4.766, 5.878], [3.866, 1.414, 7.388], [4.971, 0.767, 12.552], [8.085, 8.821, 11.486], [5.513, 8.206, 5.263], [6.598, 4.948, 12.218], [8.765, 9.824, 6.196], [5.03, 0.634, 8.205], [2.208, 0.648, 5.439], [1.457, 9.078, 11.554], [5.961, 10.429, 11.577], [5.654, 7.289, 8.914], [5.805, 8.02, 12.538], [8.423, 1.566, 9.75], [8.962, 6.721, 6.387], [0.457, 4.454, 17.427], [8.94, 5.704, 7.667], [10.147, 10.12, 5.351], [2.656, 6.325, 11.428], [7.987, 1.631, 8.182], [7.657, 6.452, 5.416], [0.04, 3.918, 8.824], [5.44, 9.821, 7.314], [5.764, 9.775, 5.706], [8.961, 4.293, 8.463], [1.701, 10.303, 12.59], [6.481, 8.901, 11.394], [1.321, 1.456, 8.77], [3.611, 1.467, 5.788], [2.461, 5.691, 5.275], [1.97, 4.408, 13.578], [8.666, 0.412, 7.386], [8.834, 2.744, 10.798], [1.766, 6.825, 7.522], [2.012, 10.459, 8.772], [6.324, 6.992, 7.46], [8.372, 4.124, 9.991], [3.502, 2.936, 11.327], [6.371, 1.542, 8.255], [6.106, 6.777, 5.855], [9.394, 10.394, 13.161], [8.414, 3.063, 7.533], [5.112, 5.533, 5.452], [1.44, 9.615, 10.035], [1.471, 6.856, 5.913], [6.181, 8.51, 9.814], [0.185, 6.005, 15.24], [4.819, 0.511, 5.111], [4.772, 3.75, 10.774], [8.879, 8.308, 6.792], [5.693, 1.929, 13.337], [3.632, 4.993, 7.498], [3.628, 3.132, 5.465], [1.641, 5.583, 12.465], [0.005, 2.46, 10.899], [9.211, 8.905, 12.632], [4.157, 5.967, 11.991], [1.202, 9.896, 5.858], [1.726, 8.403, 5.378], [5.435, 5.175, 11.206], [1.096, 9.805, 7.462], [4.09, 7.516, 8.541], [7.354, 10.024, 5.379], [8.544, 2.633, 12.35], [2.337, 3.266, 10.247], [0.957, 2.797, 9.584], [10.402, 6.494, 5.645], [4.188, 9.466, 24.455], [9.444, 9.461, 24.467], [5.334, 0.713, 24.889], [3.201, 9.476, 20.742], [1.834, 4.254, 21.277], [0.408, 2.461, 23.07], [9.852, 9.474, 19.2], [5.66, 5.965, 23.07], [5.33, 4.215, 24.884], [7.083, 7.67, 21.271], [4.184, 5.962, 24.454], [8.19, 2.461, 22.884], [5.806, 0.566, 19.283], [1.525, 0.713, 23.352], [7.015, 4.405, 21.131], [0.582, 7.814, 19.542], [3.915, 1.602, 18.632], [8.403, 6.005, 20.681], [0.411, 9.462, 23.072], [8.185, 5.964, 22.883], [1.765, 0.63, 21.148], [9.5, 4.187, 20.74], [6.766, 1.075, 17.541], [1.52, 7.711, 23.348], [5.805, 4.424, 19.23], [3.101, 2.356, 20.725], [4.233, 4.024, 20.521], [2.894, 0.717, 24.828], [0.484, 0.663, 19.442], [0.087, 7.707, 24.882], [3.237, 5.938, 20.802], [5.33, 7.713, 24.885], [9.838, 6.137, 18.98], [7.06, 0.643, 21.17], [8.148, 0.713, 24.845], [5.764, 7.768, 19.732], [4.185, 2.462, 24.457], [4.57, 6.199, 19.291], [2.933, 5.959, 22.865], [1.086, 7.476, 17.448], [1.522, 4.211, 23.35], [2.939, 9.474, 22.867], [4.348, 0.683, 20.888], [5.665, 9.466, 23.075], [8.187, 2.449, 20.735], [1.819, 5.986, 19.43], [2.891, 4.214, 24.823], [9.442, 2.458, 24.467], [0.405, 5.96, 23.067], [4.178, 10.214, 13.588], [8.145, 7.713, 24.84], [6.776, 4.213, 23.366], [0.087, 4.21, 24.884], [6.429, 2.497, 19.662], [2.938, 2.46, 22.866], [9.557, 0.84, 20.925], [2.891, 7.715, 24.817], [9.575, 7.692, 20.978], [8.474, 9.511, 20.768], [4.873, 7.252, 15.941], [9.44, 5.959, 24.466], [4.347, 7.808, 21.174], [8.144, 4.212, 24.84], [8.194, 9.47, 22.884], [0.601, 4.373, 19.556], [0.092, 0.71, 24.887], [1.814, 7.792, 21.2], [6.78, 0.714, 23.369], [8.825, 7.893, 13.852], [5.664, 2.463, 23.076], [6.775, 7.714, 23.367], [1.482, 2.56, 19.485], [4.005, 4.11, 15.883], [9.146, 2.171, 18.8], [3.166, 8.316, 16.954], [7.03, 6.168, 19.101], [0.7, 3.5, 14.009], [0.152, 1.47, 12.988], [3.363, 10.391, 16.284], [8.903, 2.418, 15.949], [7.01, 3.514, 13.623], [2.572, 8.526, 14.801], [4.498, 9.222, 18.922], [7.841, 5.301, 14.674], [5.507, 4.277, 15.039], [2.549, 10.251, 14.375], [7.242, 3.975, 17.64], [2.925, 2.737, 16.183], [0.072, 8.345, 11.911], [7.957, 2.347, 17.421], [4.33, 7.58, 13.874], [3.848, 1.382, 11.504], [9.068, 6.512, 14.83], [8.714, 6.766, 16.613], [1.381, 1.007, 14.737], [10.42, 6.167, 17.08], [6.565, 5.692, 16.404], [7.035, 9.387, 19.334], [2.861, 5.047, 14.836], [2.925, 1.285, 17.241], [1.167, 1.137, 17.464], [1.887, 9.482, 19.154], [0.488, 2.743, 16.061], [2.62, 7.928, 11.748], [4.658, 4.588, 17.427]]}, "structure_after_r2SCAN": {"cell_angstrom": [10.5, 10.5, 30.0], "elements": "O O O Si O Si O Si O O O Si Si O Si O Si O O Si O O O Si Si O O O Si Si O Si O Si O Si O Si O Si O O Si O Si O O O O Si O O O O O O O O O O Si O Si O Si O O O O O Si O Hf Hf O Hf O O O O O O Hf O Hf Hf O Hf O Hf O O O O O Hf Hf Hf O O Hf O Hf O O O O Hf Hf O O O Hf O O O Hf O O Hf O O O Hf O O O O O O Hf O Hf O O O Hf O O Hf O O Hf O Ge O Lu O O Lu O O Lu O O O O Ge O O O Ge Lu O Ge O O Ge Lu O O Ge O O Lu O O", "tags": "111010011010001111101001000000111001010101100100101101010011110010001110222112122122121111221112111212121121212122121122212221212111212212121221111111111111111111111111111111111", "positions_angstrom": [[2.521, 5.99, 9.859], [2.935, 3.515, 12.726], [3.688, 10.455, 9.104], [3.048, 6.274, 8.343], [5.863, 6.078, 9.87], [3.704, 4.766, 5.878], [3.866, 1.414, 7.388], [5.022, 0.891, 12.465], [8.145, 9.033, 11.261], [5.513, 8.206, 5.263], [6.622, 4.931, 12.198], [8.765, 9.824, 6.196], [5.03, 0.634, 8.205], [2.208, 0.648, 5.439], [1.458, 9.18, 11.528], [5.997, 10.586, 11.449], [5.663, 7.353, 8.896], [5.883, 8.161, 12.374], [8.417, 1.578, 9.75], [8.962, 6.721, 6.387], [0.413, 4.822, 17.203], [8.94, 5.704, 7.667], [10.147, 10.12, 5.351], [2.687, 6.441, 11.388], [7.987, 1.631, 8.182], [7.657, 6.452, 5.416], [0.04, 3.918, 8.824], [5.44, 9.821, 7.314], [5.764, 9.775, 5.706], [8.961, 4.293, 8.463], [1.709, 10.446, 12.507], [6.533, 9.066, 11.238], [1.332, 1.474, 8.725], [3.611, 1.467, 5.788], [2.461, 5.691, 5.275], [1.948, 4.58, 13.474], [8.666, 0.412, 7.386], [8.831, 2.77, 10.775], [1.766, 6.825, 7.522], [2.017, 10.475, 8.751], [6.324, 6.992, 7.46], [8.367, 4.142, 9.98], [3.498, 3.057, 11.273], [6.371, 1.542, 8.255], [6.106, 6.777, 5.855], [9.381, 10.545, 13.058], [8.414, 3.063, 7.533], [5.112, 5.533, 5.452], [1.408, 9.65, 9.998], [1.471, 6.856, 5.913], [6.179, 8.654, 9.684], [0.174, 6.342, 15.018], [4.819, 0.511, 5.111], [4.727, 3.915, 10.71], [8.879, 8.308, 6.792], [5.739, 2.012, 13.309], [3.632, 4.993, 7.498], [3.628, 3.132, 5.465], [1.61, 5.714, 12.347], [0.007, 2.467, 10.85], [9.188, 9.079, 12.489], [4.185, 6.108, 11.974], [1.202, 9.896, 5.858], [1.726, 8.403, 5.378], [5.465, 5.274, 11.218], [1.096, 9.805, 7.462], [4.09, 7.516, 8.541], [7.354, 10.024, 5.379], [8.582, 2.697, 12.334], [2.336, 3.311, 10.179], [0.967, 2.802, 9.548], [10.402, 6.494, 5.645], [4.192, 9.902, 24.19], [9.448, 9.898, 24.202], [5.338, 1.15, 24.624], [3.197, 9.894, 20.492], [1.82, 4.691, 21.016], [0.412, 2.898, 22.806], [9.825, 9.887, 18.962], [5.664, 6.401, 22.805], [5.334, 4.652, 24.62], [7.08, 8.104, 21.0], [4.188, 6.399, 24.19], [8.194, 2.898, 22.62], [5.766, 0.98, 19.035], [1.53, 1.15, 23.088], [6.998, 4.837, 20.872], [0.555, 8.23, 19.297], [3.844, 1.954, 18.411], [8.387, 6.424, 20.412], [0.415, 9.899, 22.807], [8.19, 6.401, 22.619], [1.76, 1.051, 20.893], [9.472, 4.587, 20.467], [6.635, 1.502, 17.259], [1.524, 8.148, 23.084], [5.775, 4.836, 18.999], [3.086, 2.772, 20.457], [4.207, 4.45, 20.283], [2.898, 1.154, 24.563], [0.471, 1.057, 19.215], [0.092, 8.144, 24.618], [3.221, 6.372, 20.542], [5.334, 8.15, 24.621], [9.82, 6.538, 18.745], [7.048, 1.061, 20.909], [8.152, 1.15, 24.581], [5.756, 8.19, 19.471], [4.189, 2.899, 24.192], [4.537, 6.642, 19.026], [2.937, 6.396, 22.601], [1.039, 7.863, 17.214], [1.526, 4.648, 23.085], [2.943, 9.91, 22.603], [4.338, 1.104, 20.658], [5.67, 9.902, 22.811], [8.168, 2.868, 20.466], [1.813, 6.409, 19.165], [2.895, 4.651, 24.559], [9.446, 2.895, 24.202], [0.409, 6.396, 22.802], [4.197, 10.312, 13.452], [8.149, 8.15, 24.576], [6.78, 4.65, 23.102], [0.091, 4.646, 24.62], [6.388, 2.906, 19.43], [2.942, 2.897, 22.602], [9.536, 1.274, 20.669], [2.895, 8.152, 24.553], [9.564, 8.107, 20.727], [8.45, 9.935, 20.506], [4.868, 7.546, 15.758], [9.444, 6.396, 24.201], [4.356, 8.238, 20.926], [8.148, 4.649, 24.576], [8.198, 9.907, 22.62], [0.595, 4.794, 19.324], [0.096, 1.147, 24.623], [1.812, 8.208, 20.942], [6.784, 1.151, 23.105], [8.633, 8.096, 13.655], [5.668, 2.9, 22.812], [6.779, 8.151, 23.102], [1.443, 2.975, 19.234], [3.987, 4.39, 15.723], [9.076, 2.535, 18.498], [3.181, 8.587, 16.798], [7.006, 6.585, 18.834], [0.648, 3.726, 13.908], [0.136, 1.624, 12.926], [3.376, 10.68, 16.1], [8.76, 2.793, 15.645], [7.106, 3.569, 13.696], [2.534, 8.752, 14.702], [4.472, 9.635, 18.68], [7.827, 5.527, 14.535], [5.509, 4.494, 14.92], [2.553, 10.465, 14.261], [7.209, 4.368, 17.434], [2.87, 3.041, 15.985], [0.085, 8.449, 11.919], [7.86, 2.732, 17.165], [4.323, 7.887, 13.683], [3.892, 1.519, 11.446], [9.031, 6.754, 14.621], [8.692, 7.095, 16.389], [1.399, 1.233, 14.62], [10.397, 6.542, 16.848], [6.54, 6.061, 16.197], [7.015, 9.819, 19.069], [2.838, 5.295, 14.676], [2.879, 1.586, 17.011], [1.123, 1.464, 17.259], [1.866, 9.872, 18.914], [0.387, 3.062, 15.937], [2.648, 8.048, 11.715], [4.58, 4.923, 17.267]]}, "run_times": ["melt and quench of 2 cells with the learned potential PET-MAD, 64 runs (177 atoms): 4,263 to 6,006 s each on 4 vCPUs (AMD EPYC).", "r²SCAN relaxation, 127 runs (177 atoms): 154 to 1,325 s each on 16 vCPUs (AMD EPYC, Intel Xeon).", "HSE06 single point, 4 runs (177 atoms): 616 to 988 s each on 16 vCPUs (AMD EPYC, Intel Xeon).", "r²SCAN relaxation (177 atoms): 655 s on 16 vCPUs (Intel Xeon)."]}